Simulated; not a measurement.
{"formula": "Mn2Al4Si5O18", "space_group": "Cccm", "property": "effective masses", "method": {"name": "r²SCAN+U without spin–orbit coupling or phonons, as the bare bands' conductivity masses, averaged over each edge's carriers at 300 K", "program": "The DFT code and BoltzTraP2 26.3.1"}, "notes": ["A carrier's mass is the harmonic mean over directions.", "The distance to the next band is the least at one k-point, among the states within 0.1 eV of the edge.", "The moments are held in their order, which a real crystal may have lost at 300 K. Another order, even of nearly the same energy, can halve or double a heavy mass.", "Values are capped at 50 mₑ. A heavier mass is only rough, and the interpolation's noise can make it far too light.", "These masses can depend strongly on the U, and with the same U two codes differed by a quarter in one of our tests. Real carriers in such a crystal may hop as small polarons, which are left out.", "Coordinates of k are in the reciprocal axes of the conventional cell.", "The remaining notes are on the crystal's structure and ground state.", "In our tests on oxides of divalent Mn or Ni, the gap in r²SCAN with a U was mostly too narrow, by up to 1.8 eV.", "r²SCAN+U can choose the wrong magnetic order, or give one to a crystal that really has none."], "caution": "Some of these results are doubtful; see the notes after them.", "values": {"electron_mass_mₑ": 0.57, "electron_masses_by_direction_mₑ": {"along b": 0.56, "along a": 0.57, "along c": 0.57}, "electron_density_of_states_mass_mₑ": 0.56, "effective_density_of_conduction_states_at_300_K_per_cm3": 1e+19, "conduction_bottom_at": "Γ", "distance_to_the_next_conduction_band_of_its_spin_eV": 0.91, "hole_mass_mₑ": "over 50", "hole_masses_by_direction_mₑ": {"along b": "over 50", "along a": "over 50", "along c": "over 50"}, "hole_density_of_states_mass_mₑ": 22, "effective_density_of_valence_states_at_300_K_per_cm3": 2.6e+21, "valence_top_at": "zone-boundary point k = (0, 1, 0.5)", "distance_to_the_next_valence_band_of_its_spin_eV": 0.01}, "structure": {"cell": {"a": 9.895, "b": 17.45, "c": 9.308}, "sites": [["Mn", "8h", 0, 0.1628, 0.25], ["Al", "8k", 0.25, 0.25, 0.25], ["Al", "8l", 0.1941, 0.9523, 0], ["Si", "4a", 0, 0, 0.25], ["Si", "8l", 0.0815, 0.6884, 0], ["Si", "8l", 0.2314, 0.365, 0], ["O", "8l", 0.0744, 0.3385, 0], ["O", "8l", 0.1864, 0.6192, 0], ["O", "8l", 0.2482, 0.455, 0], ["O", "16m", 0.0862, 0.0594, 0.3491], ["O", "16m", 0.106, 0.2574, 0.3586], ["O", "16m", 0.1973, 0.1736, 0.1417]], "relaxed_in": "r²SCAN+U (U = 1.7 eV on Mn)", "starting_structure": "a measured one from the Crystallography Open Database"}, "ground_state": {"method": "r²SCAN+U", "program": "dft", "energy_above_hull_meV_per_atom": 11, "magnetic_order": "antiferromagnetic", "kind_of_order_is_decided_in_this_method": false}, "notes_on_the_results": {"notes": ["Holes, whose edge lies at the zone-boundary point k = (0, 1, 0.5): 77 mₑ along b, 180 along a and 3500 along c, with a harmonic mean of 160. Their density-of-states mass, with all bands and valleys, is 22.3 mₑ. At the edge's own wavevector, the next band of its spin lies 0.02 eV lower. Among the states within 0.1 eV of the edge, that vertical distance falls to about 0.01 eV.", "The remaining notes are on the crystal's structure and ground state.", "Its volume ends 5% larger than in the measured structure from which it began, which is beyond the usual error.", "The magnetic order is undecided, since the lowest states are too close to rank with confidence.", "The gap depends on the order: in r²SCAN+U and on the same k-points, another state, with a net moment of 5.0 μB per formula unit, has a gap that is 0.11 eV narrower."], "on_the_method": {"known_error": "We have no test on magnets or on bands as narrow as its holes', whose masses depend strongly on the functional and the U, and whose real carriers often hop as small polarons."}}, "run_times": {"this_property": ["r²SCAN+U single point with band energies, 7 runs (58 atoms, 60 k-points, spin-polarised): from 92 s (bands at 18 k-points) to 7.4 min (bands at 160 k-points) on 16 vCPUs (AMD EPYC), summing to 32 min.", "BoltzTraP2, band interpolation and Boltzmann transport (58 atoms, 10 bands, 151 irreducible k-points): 2 s on 4 vCPUs (AMD EPYC).", "Together these used 8.5 vCPU-hours."]}}